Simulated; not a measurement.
{"formula": "SrLa5Sn3", "space_group": "P6_3/mcm", "property": "electric field gradients and quadrupole couplings", "method": {"name": "r²SCAN", "program": "dft", "known_error": "In our tests on 74 crystals, none a known magnet or with a U, 83 quadrupole couplings lay typically 10% from the measured ones, but small ones can be far off, and in four salts with nearly degenerate d orbitals Fe's Mössbauer splittings were mostly 1.6 to 3 times too large."}, "notes": ["The gradients are for atoms at rest. Vzz is the tensor's principal value of largest size. A coupling is the size of eQVzz/h, for the isotope's tabulated quadrupole moment Q (Stone, IAEA, INDC(NDS)-0833, 2021). A site's number counts its element's sites in the structure's order.", "Spin–orbit coupling is left out, which can move the gradients at and beside Sn. In our tests it moved some heavy elements' by next to nothing, and Bi's in Bi₂Se₃ by over half.", "The gradients are those of the magnetic state, whose order, uneven filling of the orbitals or slight distortion can give a site a gradient or an asymmetry that the structure's symmetry forbids. Where it makes a site's atoms differ, the largest is given. An NQR line leaves out the hyperfine field of that order, which would split it.", "The remaining notes are on the crystal's structure and ground state.", "r²SCAN can give a metal moments that are too large, or that the real one lacks, and can choose the wrong order."], "caution": "Some of these results are doubtful; see the notes after them.", "structure": {"cell": {"a": 9.868, "c": 7.027}, "sites": [["Sr", "2b", 0, 0, 0], ["La", "4d", "1/3", "2/3", 0], ["La", "6g", 0.3391, 0, 0.25], ["Sn", "6g", 0.6695, 0, 0.25]], "relaxed_in": "r²SCAN", "starting_structure": "a calculated one from the Alexandria database"}, "values": {"sites": {"Sr": {"Vzz_1e21_V_per_m2": 3.54, "asymmetry": 0.0, "isotope": "87Sr", "quadrupole_coupling_size_MHz": 26.1, "highest_NQR_line_MHz": 4.35}, "La1": {"Vzz_1e21_V_per_m2": 6.93, "asymmetry": 0.0, "Vzz_axis": "along c (towards a neighbouring La)", "isotope": "139La", "quadrupole_coupling_size_MHz": 34.5, "highest_NQR_line_MHz": 7.39}, "La2": {"Vzz_1e21_V_per_m2": 3.94, "asymmetry": 0.03, "Vzz_axis": "at right angles to c (towards a neighbouring Sn)", "isotope": "139La", "quadrupole_coupling_size_MHz": 19.6, "highest_NQR_line_MHz": 4.2}, "Sn": {"Vzz_1e21_V_per_m2": 3.24, "asymmetry": 0.45}}}, "ground_state": {"method": "r²SCAN", "program": "dft", "energy_above_hull_meV_per_atom": 25, "magnetic_order": "ferromagnetic"}, "notes_on_the_results": {"notes": ["At Sr and Sn, a coarser mesh of k-points may change the gradient by up to a quarter, or by 0.04 × 10²¹ V/m² where it is small."]}, "run_times": {"this_property": ["r²SCAN single point with electric field gradients, 2 runs (18 atoms, spin-polarised): 42 s (175 k-points) and 1.7 min (441 k-points) on 16 vCPUs (AMD EPYC)."]}}